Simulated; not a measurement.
{"material": "amorphous SiO₂/largely crystalline HfO₂ with an oxide layer of 75% Ta and 25% Ce", "family": "dipole layers between amorphous silica and largely crystalline hafnia", "design": {"dopant": "Ce", "codopant": "Ta", "share": 75}, "added_cations_1e14_per_cm2": {"Ce": 1.81, "Ta": 5.44}, "method": "Learned potentials made this structure. NEP89 quenched the two films, and PET-MAD relaxed them, and then, with every mass set to 25 u, melted the middle of the stack at 5000 K, held it at 3200 K for 4.5 ps, cooled it to 1400 K in 9 ps and then to 100 K, and relaxed it. r²SCAN at 500 eV (PAW, Γ point, dipole correction) then relaxed it for up to 12 steps, towards 0.12 eV/Å. Atoms tagged 0 stayed where the potentials put them, and those tagged 2 moved as one body. The undoped stacks' and crystalline oxides' values were calculated beforehand in the DFT code, with the same PAW files. A threshold shift is the vacuum step of a blank, which is the same stack with a layer of HfO₂, less this stack's.", "check_against_measurements": "This method missed its check: for six elements, differences between mean shifts were 0.32 V off, where 0.25 was allowed and predicting no change gives 0.44. That supports a large change's direction, and not its size. The other quantities are unchecked. No measured shift was compared for Ce.", "limits": "There is no silicon channel, gate metal or fixed charge, and the layer was put at the interface by hand. The potentials have no explicit long-range electrostatics. PET-MAD's energies favour large dipoles more than r²SCAN's do, so it probably exaggerates differences between layers. The slab's free faces can set its gap. The melt's height is fixed by an assumed volume for each oxide, which the added thickness mostly repeats.", "note": "This is one small glass. Its step scatters from glass to glass by 0.6 to 1.2 V, depending on the layer, so only the mean of many is a prediction. A state's shares are as the DFT code divides it among the atoms, and another division would give other shares.", "zero_of_the_shifts": "The blank only adds HfO₂ to HfO₂, which should shift nothing, yet its vacuum step lies 0.26 ± 0.05 V from that of the stack with no layer, for an unknown cause. So the zero of these shifts is unsure by about that much, and those from the blank were mostly more negative than the measured ones.", "threshold_shift_of_all_cells_V": {"mean": -0.377, "standard_error": 0.063, "cells": 125, "mean_from_the_stack_with_no_layer": -0.113}, "r2SCAN": {"vacuum_step_hafnia_less_silica_eV": -0.452, "slab_gap_eV": 0.92, "highest_filled_state_shares": {"O": 0.96, "Si": 0.0, "Hf": 0.04, "Ta": 0.0, "Ce": 0.0}, "lowest_empty_state_shares": {"O": 0.04, "Si": 0.0, "Hf": 0.0, "Ta": 0.0, "Ce": 0.96}, "threshold_shift_V": -1.108, "largest_force_left_eV_per_angstrom": 0.691, "dopants": {"Ce": {"effective_coordination_number": 4.25, "oxygen_bond_angstrom": 2.2, "share_of_its_oxygens_on_Si": 0.36, "share_of_its_oxygens_on_Hf": 0.64}, "Ta": {"effective_coordination_number": 4.92, "oxygen_bond_angstrom": 1.935, "share_of_its_oxygens_on_Si": 0.19, "share_of_its_oxygens_on_Hf": 0.62}}, "Si_O_Si_bridges": 43, "oxygens_on_one_Si": 10, "O_O_bonds": 0}, "structure_from_the_learned_potentials": {"cell_angstrom": [10.5, 10.5, 30.0], "elements": "O O Si O O O O Si Si O O Si O O O Si O O Si Si Si O O Si O O O Si O O Si Si O O O O O Si Si O O O Si Si O O Si O O Si O O O O O O O O O Si O Si Si O O O O Si Si O O Si O Hf O Hf O Hf Hf O O Hf Hf O O O O Hf O O O O O O O Hf O Hf O Hf O Hf O O Hf O O Hf O O O Hf O Hf O O O O O Hf O O O Hf O O O O Hf Hf O Hf Hf Hf O O O Hf O O O O O Hf O O O O O Ta Ta O O O O Ta O Ta O O O Ce O O O O O O Ta Ce Ta", "tags": "011101000101001110010010000011001100010010101110111010100001101011110111112211121121222211222112111112122111222222221111121112121221121222211222111111111111111111111111111", "positions_angstrom": [[2.293, 9.936, 7.35], [3.073, 9.961, 15.165], [9.791, 9.184, 13.177], [2.871, 5.401, 10.82], [10.026, 10.475, 7.555], [9.169, 5.26, 12.684], [7.614, 9.796, 6.246], [3.198, 8.731, 6.756], [0.568, 2.601, 8.823], [8.489, 3.781, 14.807], [9.346, 1.275, 5.458], [3.813, 1.222, 11.054], [1.461, 1.271, 8.831], [9.196, 4.045, 5.59], [8.351, 2.912, 12.092], [6.859, 5.486, 9.805], [6.907, 6.542, 12.879], [6.15, 9.936, 8.402], [1.002, 10.329, 8.25], [8.295, 2.647, 10.49], [3.392, 6.002, 7.632], [3.493, 7.612, 7.909], [4.315, 6.307, 13.204], [0.441, 7.893, 5.956], [5.853, 1.203, 6.44], [0.282, 7.858, 7.597], [1.754, 5.787, 7.698], [6.083, 5.442, 6.898], [8.003, 6.433, 10.51], [5.039, 0.337, 10.528], [0.398, 6.431, 8.408], [9.341, 2.633, 6.379], [7.516, 3.96, 9.796], [3.64, 2.731, 10.461], [2.081, 8.043, 5.684], [0.166, 2.857, 7.281], [4.703, 9.292, 6.274], [3.011, 4.129, 9.843], [6.062, 10.117, 6.786], [10.09, 9.16, 5.374], [6.202, 6.157, 18.911], [6.029, 2.026, 8.901], [1.72, 6.478, 11.245], [9.2, 10.286, 6.15], [0.838, 9.446, 9.601], [1.505, 3.752, 9.415], [1.518, 9.482, 11.052], [9.614, 5.577, 7.812], [0.473, 9.868, 12.239], [9.123, 3.747, 13.293], [9.765, 2.537, 9.8], [6.267, 6.156, 8.34], [1.358, 6.023, 12.724], [4.55, 5.86, 6.431], [2.485, 0.306, 11.144], [10.116, 6.56, 5.444], [7.469, 5.895, 6.124], [5.995, 3.833, 6.901], [8.076, 2.392, 7.359], [6.306, 0.603, 9.567], [7.999, 1.864, 16.908], [9.087, 5.544, 6.235], [7.293, 0.012, 14.106], [3.85, 4.76, 8.602], [9.186, 7.885, 12.409], [10.493, 8.861, 14.573], [5.623, 5.456, 10.886], [8.356, 6.537, 12.121], [6.465, 2.39, 7.384], [6.585, 1.505, 13.918], [0.576, 6.483, 10.016], [5.599, 5.638, 12.519], [5.785, 1.968, 20.67], [7.721, 2.322, 20.435], [4.511, 0.52, 22.616], [8.003, 1.782, 24.195], [8.66, 10.344, 13.242], [1.06, 5.673, 20.462], [4.425, 3.319, 17.154], [6.249, 2.933, 24.624], [10.237, 3.316, 17.003], [2.585, 5.447, 14.25], [9.749, 4.368, 23.093], [9.714, 4.958, 20.786], [4.51, 5.77, 22.611], [9.756, 0.492, 24.569], [1.0, 0.525, 22.612], [4.505, 7.03, 24.192], [7.47, 9.124, 18.169], [0.092, 3.014, 13.341], [9.759, 8.183, 24.622], [8.006, 8.498, 22.809], [4.508, 8.497, 22.804], [1.982, 9.824, 17.563], [7.778, 0.728, 19.247], [4.504, 1.782, 24.195], [2.719, 9.744, 20.974], [4.153, 0.843, 20.551], [4.3, 1.999, 15.451], [4.914, 6.285, 17.351], [1.026, 5.027, 15.442], [1.001, 1.783, 24.194], [1.235, 7.492, 19.869], [1.0, 3.249, 22.802], [1.002, 7.033, 24.189], [3.61, 7.734, 17.451], [6.17, 9.479, 13.595], [7.919, 5.555, 19.861], [6.26, 0.492, 24.567], [4.503, 3.244, 22.8], [2.752, 5.74, 24.554], [9.756, 9.62, 23.096], [7.999, 5.776, 22.612], [2.752, 4.363, 23.09], [8.0, 3.248, 22.804], [0.994, 5.773, 22.609], [0.093, 0.883, 18.62], [4.204, 4.578, 18.63], [7.926, 3.625, 18.91], [1.5, 8.718, 15.863], [8.424, 7.461, 20.04], [2.753, 8.18, 24.62], [2.455, 1.802, 20.362], [2.829, 8.526, 19.275], [6.463, 4.591, 20.98], [6.254, 5.74, 24.568], [6.274, 4.103, 16.67], [6.253, 8.182, 24.626], [4.63, 5.433, 20.428], [6.259, 9.615, 23.098], [8.011, 0.525, 22.614], [0.618, 0.953, 20.607], [3.761, 0.254, 16.995], [6.252, 4.367, 23.095], [4.188, 10.163, 18.916], [9.751, 2.934, 24.622], [2.753, 0.491, 24.563], [8.005, 7.03, 24.196], [2.752, 2.932, 24.62], [4.051, 7.219, 20.084], [9.694, 9.834, 20.882], [1.005, 8.5, 22.798], [9.75, 5.741, 24.564], [2.756, 9.616, 23.095], [0.715, 0.967, 15.544], [9.701, 2.185, 20.948], [0.562, 7.336, 16.996], [2.63, 7.374, 14.92], [7.759, 10.293, 15.637], [4.996, 2.534, 13.827], [0.262, 5.522, 17.072], [8.868, 5.459, 17.442], [6.41, 9.503, 20.965], [5.743, 4.133, 13.169], [3.846, 4.921, 16.015], [7.99, 9.284, 20.043], [2.636, 2.136, 17.399], [0.772, 1.793, 17.208], [1.209, 4.978, 18.547], [4.087, 1.372, 12.656], [3.059, 3.468, 13.678], [1.653, 1.721, 13.695], [5.434, 9.84, 16.431], [5.415, 1.557, 17.704], [5.849, 7.039, 15.801], [2.779, 4.721, 20.988], [2.232, 8.051, 11.293], [7.659, 1.088, 10.358], [6.953, 0.25, 17.333], [4.753, 8.333, 14.696], [8.098, 3.693, 16.776]]}, "structure_after_r2SCAN": {"cell_angstrom": [10.5, 10.5, 30.0], "elements": "O O Si O O O O Si Si O O Si O O O Si O O Si Si Si O O Si O O O Si O O Si Si O O O O O Si Si O O O Si Si O O Si O O Si O O O O O O O O O Si O Si Si O O O O Si Si O O Si O Hf O Hf O Hf Hf O O Hf Hf O O O O Hf O O O O O O O Hf O Hf O Hf O Hf O O Hf O O Hf O O O Hf O Hf O O O O O Hf O O O Hf O O O O Hf Hf O Hf Hf Hf O O O Hf O O O O O Hf O O O O O Ta Ta O O O O Ta O Ta O O O Ce O O O O O O Ta Ce Ta", "tags": "011101000101001110010010000011001100010010101110111010100001101011110111112211121121222211222112111112122111222222221111121112121221121222211222111111111111111111111111111", "positions_angstrom": [[2.293, 9.936, 7.35], [2.606, 10.113, 14.883], [9.596, 9.273, 13.018], [2.827, 5.476, 10.778], [10.026, 10.475, 7.555], [9.07, 5.269, 12.681], [7.614, 9.796, 6.246], [3.198, 8.731, 6.756], [0.568, 2.601, 8.823], [8.342, 3.655, 14.644], [9.346, 1.275, 5.458], [3.842, 1.302, 11.178], [1.461, 1.271, 8.831], [9.196, 4.045, 5.59], [8.341, 2.877, 12.028], [6.83, 5.474, 9.787], [6.811, 6.581, 12.842], [6.15, 9.936, 8.402], [1.002, 10.329, 8.25], [8.274, 2.628, 10.434], [3.392, 6.002, 7.632], [3.493, 7.612, 7.909], [4.207, 6.298, 13.159], [0.441, 7.893, 5.956], [5.853, 1.203, 6.44], [0.282, 7.858, 7.597], [1.754, 5.787, 7.698], [6.083, 5.442, 6.898], [7.972, 6.405, 10.485], [5.035, 0.406, 10.579], [0.398, 6.431, 8.408], [9.341, 2.633, 6.379], [7.471, 3.945, 9.768], [3.61, 2.769, 10.49], [2.081, 8.043, 5.684], [0.166, 2.857, 7.281], [4.703, 9.292, 6.274], [2.992, 4.156, 9.855], [6.062, 10.117, 6.786], [10.09, 9.16, 5.374], [5.517, 6.405, 18.722], [6.029, 2.026, 8.901], [1.665, 6.534, 11.219], [9.2, 10.286, 6.15], [0.903, 9.456, 9.602], [1.488, 3.765, 9.418], [1.491, 9.553, 11.088], [9.614, 5.577, 7.812], [0.32, 9.947, 12.136], [9.111, 3.727, 13.194], [9.749, 2.537, 9.763], [6.267, 6.156, 8.34], [1.194, 6.014, 12.639], [4.55, 5.86, 6.431], [2.523, 0.329, 11.291], [10.116, 6.56, 5.444], [7.469, 5.895, 6.124], [5.995, 3.833, 6.901], [8.076, 2.392, 7.359], [6.287, 0.603, 9.573], [7.677, 1.852, 16.819], [9.087, 5.544, 6.235], [7.076, -0.015, 14.018], [3.85, 4.76, 8.602], [9.082, 7.913, 12.294], [10.231, 8.976, 14.441], [5.549, 5.528, 10.808], [8.27, 6.544, 12.094], [6.465, 2.39, 7.384], [6.419, 1.512, 14.005], [0.54, 6.541, 10.0], [5.508, 5.686, 12.441], [4.951, 2.137, 20.434], [6.867, 2.544, 20.126], [3.65, 0.698, 22.477], [7.142, 1.959, 24.056], [8.406, 10.364, 13.098], [0.197, 5.93, 20.316], [4.008, 3.355, 17.07], [5.388, 3.11, 24.485], [9.812, 3.291, 16.997], [2.381, 5.481, 14.17], [8.889, 4.545, 22.954], [8.889, 5.168, 20.594], [3.65, 5.947, 22.472], [8.896, 0.669, 24.43], [0.139, 0.703, 22.473], [3.644, 7.207, 24.053], [6.805, 9.201, 18.134], [0.119, 3.096, 13.254], [8.898, 8.36, 24.483], [7.146, 8.675, 22.67], [3.647, 8.674, 22.665], [1.265, 10.175, 17.252], [7.076, 0.862, 19.126], [3.643, 1.96, 24.056], [1.949, 9.857, 20.808], [3.314, 1.036, 20.437], [3.679, 2.029, 15.351], [4.066, 6.611, 17.379], [0.845, 4.892, 15.337], [0.14, 1.96, 24.055], [0.421, 7.742, 19.673], [0.139, 3.427, 22.663], [0.142, 7.21, 24.05], [2.922, 8.33, 17.139], [5.912, 9.532, 13.431], [7.057, 5.77, 19.86], [5.399, 0.669, 24.428], [3.642, 3.421, 22.661], [1.892, 5.918, 24.415], [8.895, 9.797, 22.957], [7.138, 5.953, 22.473], [1.891, 4.54, 22.951], [7.14, 3.426, 22.665], [0.134, 5.95, 22.47], [-0.531, 0.936, 18.545], [3.692, 4.579, 18.562], [7.088, 3.885, 18.587], [1.197, 8.728, 15.712], [7.599, 7.643, 20.065], [1.893, 8.357, 24.481], [1.602, 1.99, 20.289], [1.974, 8.81, 19.054], [5.573, 4.755, 20.834], [5.393, 5.918, 24.429], [5.801, 3.628, 15.847], [5.393, 8.359, 24.487], [3.72, 5.552, 20.3], [5.398, 9.793, 22.959], [7.15, 0.702, 22.474], [-0.273, 1.235, 20.514], [3.326, 0.295, 16.792], [5.391, 4.544, 22.956], [3.415, 10.388, 18.78], [8.89, 3.111, 24.483], [1.893, 0.668, 24.424], [7.144, 7.207, 24.057], [1.892, 3.109, 24.481], [3.145, 7.219, 19.44], [8.88, 10.048, 20.801], [0.145, 8.677, 22.659], [8.889, 5.919, 24.425], [1.896, 9.793, 22.956], [0.412, 1.339, 15.33], [8.786, 2.457, 20.772], [0.222, 7.263, 16.724], [2.386, 7.421, 14.735], [7.477, 10.193, 15.555], [4.987, 2.745, 14.058], [-0.188, 5.455, 16.812], [8.399, 5.444, 16.843], [5.527, 9.689, 20.825], [5.692, 4.134, 12.96], [3.478, 5.074, 16.055], [7.179, 9.469, 20.021], [2.236, 2.239, 17.405], [0.397, 1.745, 17.174], [0.543, 5.148, 18.472], [4.137, 1.566, 12.747], [3.038, 3.622, 13.629], [1.711, 1.801, 13.747], [5.026, 9.981, 16.164], [4.994, 1.581, 17.509], [5.219, 7.237, 15.922], [1.909, 4.936, 20.851], [2.178, 8.106, 11.378], [7.678, 1.055, 10.303], [6.532, 0.291, 17.146], [4.447, 8.42, 14.493], [7.689, 3.661, 16.467]]}, "run_times": ["melt and quench of 2 cells with the learned potential PET-MAD, 64 runs (171 atoms): 2,213 to 5,624 s each on 4 vCPUs (AMD EPYC, Intel Xeon).", "r²SCAN relaxation, 128 runs (171 atoms): 453 to 12,162 s each on 16 vCPUs (AMD EPYC, Intel Xeon).", "HSE06 single point, 4 runs (171 atoms): 829 to 1,451 s each on 16 vCPUs (Intel Xeon)."]}